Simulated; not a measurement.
{"reaction": "MoOBr3 + SiH4 → Mo(O)HBr2 + SiH3Br", "what": "Exchange of Br in tribromooxomolybdenum with SiH4, giving the hydride and SiH3–Br, in the gas", "about": "Each species is calculated as one uncharged molecule in vacuum, in its lowest form found, whatever its form in a real solid, liquid or vapour. Molecules are chosen to fill series, and some have never been made.", "series": ["Exchange of X in Mo(O)X3 with SiH4, giving the hydride and SiH3–X, in the gas", "Exchange of Br in MoOBr3 with a co-reactant, in the gas"], "method": {"program": "The DFT code, in Gaussian basis sets, with all electrons and scalar relativity (X2C).", "structures": "Shapes, conformers and spins were searched with the learned potential OrbMol-v2. The lowest few of each spin were then relaxed in PBE0-D3(BJ), which also gave the harmonic vibrations. That used x2c-TZVPPall on C and H, and the energies' basis on other atoms.", "energies": "Single points on those structures, each with a search for lower electronic states, in x2c-TZVPPall (quadruple zeta from K on) with added diffuse functions, and with no counterpoise correction. Open shells are unrestricted, and so is a singlet where that lowers it. Each species has the spin that is lowest in ωB97M-V, which is the main method. ωB97M(2) is a double hybrid. Its second-order term can fail badly for a partly filled d shell, above all in the first row.", "CCSD(T)": "On restricted Hartree–Fock orbitals, in x2c-TZVPPall, plus MP2's change on going to x2c-QZVPPall with added diffuse functions. Hf to Hg instead have cc-pwCVTZ-PP and cc-pwCVQZ-PP, with core potentials. The valence is correlated, with any shells just under it, and the rest is frozen. It isn't extrapolated to a complete basis.", "thermal_terms": "An ideal gas at 1 bar, of rigid rotors with PBE0-D3(BJ)'s unscaled harmonic vibrations. The entropy of modes under about 100 cm⁻¹ is damped by Grimme's formula. Only one conformer counts, so entropies and free energies of floppy molecules are rough. All the methods share these terms, and the spin–orbit shift.", "charges_and_bond_orders": "Intrinsic charges and spin populations come from the DFT code's own form of intrinsic atomic orbitals, and bond orders are Wiberg–Mayer indices in similar orbitals.", "spin_orbit_coupling": "Its shift is that of self-consistent two-component PBE0, in a triple-zeta basis with spin–orbit core potentials on heavy atoms. A light degenerate radical has its first-order lowering instead, and a free F, Cl or Br atom has its hydride's shift plus that lowering (an atom's from the DFT code's built-in PBE atom)."}, "check_against_measurements": "This reaction counts as unchecked, as the check had too few cases like it. On 30 measured exchange enthalpies (nearly all the mean, per ligand, of replacing all of a centre's halides, methyls or hydrides with HF or water), ωB97M-V is off by a mean of 5 kJ/mol (11%), and passes the marks that were set beforehand.", "check_of_the_search": "Of 139 random reactions that were searched again, with 2.5 times the effort and other random starts, 0 of 263 species and 2 of 32 saddles came out over 4 kJ/mol lower. The largest fall in a barrier was 41 kJ/mol (13%). The reaction enthalpies moved by a mean of 0.1 kJ/mol (0.04%). That leaves out 1 whose repeat hadn't ended.", "products_less_reactants": {"enthalpy_at_298_K_kJ_per_mol": {"ωB97M-V": 10.2, "PBE0-D3(BJ)": 20.1, "r²SCAN-D4": 28.3, "ωB97M(2)": 24.9, "CCSD(T)": 14.8}, "agreement": "The 5 values agree on its sign. They span 18 kJ/mol, or 176% of ωB97M-V's.", "its_parts_kJ_per_mol": {"ωB97M-V electronic energy": 10.9, "spin–orbit shift": 0.4, "PBE0-D3(BJ) zero-point energy": 1.7, "heating to 298 K": -2.8}, "PBE0-D3(BJ)_entropy_at_298_K_J_per_mol_K": 18, "ωB97M-V_Gibbs_energy_at_1_bar_kJ_per_mol": {"298 K": 5, "500 K": 0, "700 K": -6}, "D3(BJ)_dispersion's_part_of_PBE0's_value_kJ_per_mol": 3.8}, "barrier": {"path": "One step, in the reactant's spin, in which one molecule of silane passes a hydrogen to the centre and takes the ligand, through a four-membered ring. No other mechanism was searched, and one may be faster.", "search": "It's the lowest found in 16 tries with the learned potential OrbMol-v2, refined in PBE0-D3(BJ). It was followed downhill to both sides in PBE0-D3(BJ) too.", "check_against_measurements": "This kind of step is unchecked, as the check had no such case. A check on 9 measured activation energies (of β-hydride elimination from alkyls of B, Al and Ga, and of the decay of SiH4, Si2H6 and GeH4) missed its marks, as only 5 gave a saddle in PBE0. With ωB97M-V added for such saddles, 9 of the same cases give one, and ωB97M-V is off by a mean of 10 kJ/mol (6.3%), and most on Si2H6, whose saddle lies under its products. Its changes between like molecules are 83% off, and too few are clear for a verdict.", "from_the_separate_reactants_to_the_saddle_without_tunnelling": {"enthalpy_at_298_K_kJ_per_mol": {"ωB97M-V": 52.4, "PBE0-D3(BJ)": 42.9, "r²SCAN-D4": 54.5, "ωB97M(2)": 57.5, "CCSD(T)": 53.7}, "agreement": "The 5 values agree on its sign. They span 15 kJ/mol, or 28% of ωB97M-V's.", "its_parts_kJ_per_mol": {"ωB97M-V electronic energy": 49.3, "spin–orbit shift": 0.2, "PBE0-D3(BJ) zero-point energy": 6.3, "heating to 298 K": -3.4}, "PBE0-D3(BJ)_entropy_at_298_K_J_per_mol_K": -152, "ωB97M-V_Gibbs_energy_at_1_bar_kJ_per_mol": {"298 K": 98, "500 K": 129, "700 K": 160}, "D3(BJ)_dispersion's_part_of_PBE0's_value_kJ_per_mol": -15.9}, "saddle_in_PBE0-D3(BJ)": {"imaginary_wavenumber_cm⁻¹": 256, "breaking": [{"bond": "Si–H", "length_Å": 1.719, "order": 0.4}, {"bond": "Mo–Br", "length_Å": 2.561, "order": 0.55}], "forming": [{"bond": "Mo–H", "length_Å": 1.779, "order": 0.4}, {"bond": "Br–Si", "length_Å": 2.546, "order": 0.47}], "moving_hydrogen's_intrinsic_charge_e": -0.2, "centre's_intrinsic_charge_e": 1.19, "atoms_Å": "Mo 0.000 0.000 0.000; O 0.735 -1.275 -0.713; Br -2.363 -0.077 -0.550; Br 0.432 2.037 -1.268; Br 1.499 0.897 1.873; Si 0.027 -0.819 3.046; H -0.728 -0.563 1.523; H 0.646 -0.292 4.287; H 0.644 -2.101 2.651; H -1.415 -0.952 3.392"}}, "rates": {"method": "Transition-state theory for this one path, with no tunnelling or recrossing, for a free precursor molecule in 100 Pa of the co-reactant. It's capped where the step or its reverse would outrun the collisions of hard spheres 5 Å across. It's the forward rate alone, in the high-pressure limit, so a small molecule at a reactor's pressure can be far slower, and a surface far faster. The rates aren't checked against measurements, and an error of 10 kJ/mol changes one 8-fold at 300 °C. The methods share their entropies, whose error can be tenfold too, and isn't in the spread.", "200 °C": {"log10_of_the_rate_per_s": {"ωB97M-V": -3.8, "PBE0-D3(BJ)": -2.7, "r²SCAN-D4": -4.0, "ωB97M(2)": -4.3, "CCSD(T)": -3.9}, "spread_across_methods_in_powers_of_ten": 1.6, "in_ωB97M-V": {"set_by": "the saddle", "ΔH_kJ_per_mol": 53, "log10_of_the_prefactor_of_exp(−ΔH/RT)_per_s": 2.1}}, "300 °C": {"log10_of_the_rate_per_s": {"ωB97M-V": -2.7, "PBE0-D3(BJ)": -1.9, "r²SCAN-D4": -2.9, "ωB97M(2)": -3.2, "CCSD(T)": -2.8}, "spread_across_methods_in_powers_of_ten": 1.3, "in_ωB97M-V": {"set_by": "the saddle", "ΔH_kJ_per_mol": 54, "log10_of_the_prefactor_of_exp(−ΔH/RT)_per_s": 2.2}}, "400 °C": {"log10_of_the_rate_per_s": {"ωB97M-V": -2.0, "PBE0-D3(BJ)": -1.2, "r²SCAN-D4": -2.1, "ωB97M(2)": -2.3, "CCSD(T)": -2.1}, "spread_across_methods_in_powers_of_ten": 1.1, "in_ωB97M-V": {"set_by": "the saddle", "ΔH_kJ_per_mol": 54, "log10_of_the_prefactor_of_exp(−ΔH/RT)_per_s": 2.3}}}, "species": [{"species": "MoOBr3", "name": "tribromooxomolybdenum", "formula": "Br3MoO", "spin": "doublet", "⟨S²⟩_in_ωB97M-V": 0.756, "starts_relaxed": {"by the learned potential": 16, "by DFT, until clearly higher": 5}, "in_PBE0-D3(BJ)": {"bonds_to_the_centre": [{"ligand": "O", "count": 1, "distances_Å": {"Mo–O": 1.641}, "bond_order": 2.02, "relaxed_force_constant_N_per_m": 911, "ligand's_intrinsic_charge_e": -0.4}, {"ligand": "Br", "count": 3, "distances_Å": {"Mo–Br": 2.392}, "bond_order": 0.94, "relaxed_force_constant_N_per_m": 227, "ligand's_intrinsic_charge_e": -0.29}], "angles_degrees": {"Br–Mo–Br": [103, 115], "Br–Mo–O": [104, 115]}, "centre's_charge_e": {"intrinsic": 1.23, "Bader": 1.99}, "centre's_intrinsic_spin_population": 0.85, "dipole_moment_D": 0.83, "highest_filled_level_eV": -7.02, "orbital_gap_eV": 2.8, "zero_point_energy_kJ_per_mol": 15.1, "entropy_at_298_K_J_per_mol_K": 403, "strongest_harmonic_infrared_bands_[cm⁻¹,km/mol]": [[135, 6], [206, 1], [269, 5], [323, 139], [1072, 164]], "atoms_Å": "Mo 0.000 0.000 0.000; O 0.386 -1.407 -0.751; Br -2.345 0.387 0.268; Br 0.644 1.693 -1.561; Br 1.335 0.512 1.918"}}, {"species": "SiH4", "name": "silane", "formula": "H4Si", "smiles": "[SiH4]", "spin": "singlet"}, {"species": "Mo(O)HBr2", "name": "dibromohydridooxomolybdenum", "formula": "HBr2MoO", "spin": "doublet", "⟨S²⟩_in_ωB97M-V": 0.757, "starts_relaxed": {"by the learned potential": 16, "by DFT, until clearly higher": 5}, "in_PBE0-D3(BJ)": {"bonds_to_the_centre": [{"ligand": "O", "count": 1, "distances_Å": {"Mo–O": 1.639}, "bond_order": 2.07, "relaxed_force_constant_N_per_m": 928, "ligand's_intrinsic_charge_e": -0.4}, {"ligand": "H", "count": 1, "distances_Å": {"Mo–H": 1.664}, "bond_order": 0.87, "relaxed_force_constant_N_per_m": 236, "ligand's_intrinsic_charge_e": -0.11}, {"ligand": "Br", "count": 2, "distances_Å": {"Mo–Br": 2.394}, "bond_order": 0.91, "relaxed_force_constant_N_per_m": 227, "ligand's_intrinsic_charge_e": -0.32}], "angles_degrees": {"Br–Mo–Br": [120], "Br–Mo–H": [97], "Br–Mo–O": [118], "H–Mo–O": [97]}, "centre's_charge_e": {"intrinsic": 1.15, "Bader": 1.91}, "centre's_intrinsic_spin_population": 0.96, "dipole_moment_D": 0.61, "highest_filled_level_eV": -7.3, "orbital_gap_eV": 3.73, "zero_point_energy_kJ_per_mol": 31.0, "entropy_at_298_K_J_per_mol_K": 363, "strongest_harmonic_infrared_bands_[cm⁻¹,km/mol]": [[269, 8], [340, 73], [414, 35], [1084, 173], [2016, 34]], "atoms_Å": "Mo 0.000 0.000 0.000; O 0.430 -1.543 -0.349; H 0.043 0.578 -1.560; Br 1.686 1.449 0.887; Br -2.318 0.445 0.402"}}, {"species": "SiH3Br", "name": "bromosilane", "formula": "H3BrSi", "spin": "singlet", "starts_relaxed": {"by the learned potential": 16, "by DFT, until clearly higher": 3}, "in_PBE0-D3(BJ)": {"bonds_to_the_centre": [{"ligand": "H", "count": 3, "distances_Å": {"Si–H": 1.48}, "bond_order": 0.94, "relaxed_force_constant_N_per_m": 290, "ligand's_intrinsic_charge_e": -0.11}, {"ligand": "Br", "count": 1, "distances_Å": {"Si–Br": 2.217}, "bond_order": 0.96, "relaxed_force_constant_N_per_m": 234, "ligand's_intrinsic_charge_e": -0.28}], "angles_degrees": {"Br–Si–H": [108], "H–Si–H": [111]}, "centre's_charge_e": {"intrinsic": 0.62, "Bader": 2.69}, "dipole_moment_D": 1.25, "highest_filled_level_eV": -8.46, "orbital_gap_eV": 7.8, "zero_point_energy_kJ_per_mol": 67.2, "entropy_at_298_K_J_per_mol_K": 263, "strongest_harmonic_infrared_bands_[cm⁻¹,km/mol]": [[428, 40], [921, 284], [942, 96], [2240, 58], [2255, 161]], "atoms_Å": "Si 0.000 0.000 0.000; H -0.192 -1.029 -1.046; H -1.290 0.641 0.340; H 0.618 -0.595 1.205; Br 1.367 1.556 -0.791"}}], "run_times": ["search over shapes, conformers and spins, with the learned potential OrbMol-v2, 4 runs (5 atoms): 10 to 20 s each on 4 vCPUs (AMD EPYC).", "PBE0-D3(BJ) relaxations and vibrations, in the DFT code, 4 runs (5 atoms): 10 to 3,695 s each on 4 vCPUs (AMD EPYC).", "single points in four functionals, with PBE0's charges and bond orders, in the DFT code, 4 runs (5 atoms): 12 to 218 s each on 4 vCPUs (AMD EPYC).", "PBE0 single points without and with spin–orbit coupling, in the DFT code, 5 runs (5 to 10 atoms): 2 to 157 s each on 4 vCPUs (AMD EPYC).", "CCSD(T) in a triple-zeta basis, and MP2 in a quadruple-zeta one, in the DFT code (5 atoms): 678 s on 16 vCPUs (AMD EPYC).", "CCSD(T) in a triple-zeta basis, and MP2 in a quadruple-zeta one, in the DFT code, 2 runs (5 atoms): 5 to 7 s each on 4 vCPUs (AMD EPYC).", "CCSD(T) in a triple-zeta basis, and MP2 in a quadruple-zeta one, in the DFT code (5 atoms): 278 s on 8 vCPUs (AMD EPYC).", "search for the saddle point, with the learned potential OrbMol-v2 (10 atoms): 160 s on 4 vCPUs (AMD EPYC).", "PBE0-D3(BJ) saddle search and vibrations, in the DFT code (10 atoms): 1,434 s on 8 vCPUs (AMD EPYC).", "single points in four functionals, with PBE0's charges and bond orders, in the DFT code (10 atoms): 140 s on 8 vCPUs (AMD EPYC).", "CCSD(T) in a triple-zeta basis, and MP2 in a quadruple-zeta one, in the DFT code (10 atoms): 62 s on one H200."]}